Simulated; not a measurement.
{"formula": "CaAgScSe3", "space_group": "P2_1/m", "property": "electronic permittivity and Born charges", "method": {"name": "HSE06 perturbation theory, with the ions held, on the structure from r²SCAN", "program": "dft", "known_error": "In our tests of HSE06 on 19 crystals without moments, the electronic permittivity was typically 2% from the measured one, and at worst 35% too low."}, "notes": ["The indices and the reflectance, at normal incidence, hold well below the gap and above the vibrations, and the polarisability is by Clausius and Mossotti's relation. A single permittivity is a mean over directions, and the single index and the reflectance follow from the mean electronic permittivity. The principal indices are listed lowest first, and the birefringence is their spread.", "Tensors have x along a and y in the plane of a and b, and a Born tensor is that of the atom at its site's listed position, with a row for each direction of the field. An element's sites are numbered in the structure's order.", "The structure's stability wasn't tested in HSE06.", "The remaining notes are on the crystal's structure and ground state.", "r²SCAN puts Cu's and Ag's filled d levels too high, so such a compound's gap is typically 0.6 to 1.1 eV too narrow, and can close."], "caution": "Some of these results are doubtful; see the notes after them.", "structure": {"cell": {"a": 7.721, "b": 3.967, "c": 9.338, "beta": 105.1}, "sites": [["Ag", "2e", 0.0975, 0.25, 0.0887], ["Ca", "2e", 0.2277, 0.25, 0.7718], ["Sc", "2e", 0.6819, 0.25, 0.6636], ["Se", "2e", 0.0803, 0.25, 0.3604], ["Se", "2e", 0.5696, 0.25, 0.3603], ["Se", "2e", 0.7033, 0.25, 0.9683]], "relaxed_in": "r²SCAN", "starting_structure": "a calculated one from the Open Quantum Materials Database"}, "values": {"electronic_permittivity": 7.32, "refractive_index": 2.71, "principal_refractive_indices": [2.613, 2.745, 2.758], "birefringence": 0.145, "reflectance_below_the_gap": 0.212, "electronic_polarisability_Å3_per_formula_unit": 22.4, "electronic_permittivity_tensor": [[7.12, 0, 0.35], [0, 7.61, 0], [0.35, 0, 7.24]], "born_charges_e": [{"site": "Ag", "mean": 0.68, "tensor": [[0.88, 0, 0.03], [0, 0.75, 0], [0.16, 0, 0.41]]}, {"site": "Ca", "mean": 2.94, "tensor": [[3.2, 0, -0.35], [0, 2.7, 0], [-0.26, 0, 2.91]]}, {"site": "Sc", "mean": 3.56, "tensor": [[2.49, 0, 0.77], [0, 4.44, 0], [0.53, 0, 3.75]]}, {"site": "Se1", "mean": -2.33, "tensor": [[-2.37, 0, -0.14], [0, -2.91, 0], [-0.3, 0, -1.71]]}, {"site": "Se2", "mean": -2.51, "tensor": [[-2.31, 0, -0.11], [0, -2.92, 0], [-0.05, 0, -2.29]]}, {"site": "Se3", "mean": -2.34, "tensor": [[-1.88, 0, -0.19], [0, -2.05, 0], [-0.09, 0, -3.07]]}]}, "ground_state": {"method": "r²SCAN", "program": "dft", "energy_above_hull_meV_per_atom": 50, "magnetic_order": "none"}, "notes_on_the_results": {"notes": ["Those differ slightly, which adds to the error of any difference between the runs, and can by itself fail a check.", "The field's k-mesh was a little too coarse. So HSE06's response is corrected by two thirds of the change that r²SCAN shows from that mesh to a converged one, since HSE06's electronic permittivity changed by about that share in our tests. Uncorrected, the mean electronic permittivity is 7.17.", "Where the gap without exact exchange is narrow or closed, as it is here, HSE06's electronic permittivity can be far off."]}, "run_times": {"this_property": ["HSE06 single point (12 atoms, 36 k-points): 17 s on 16 vCPUs (AMD EPYC).", "HSE06 DFPT permittivity and Born charges with their ground state (12 atoms, 36 k-points): 23 min on 32 vCPUs (Intel Xeon).", "r²SCAN DFPT permittivity and Born charges with their ground state (12 atoms, 36 k-points): 4.4 min on 16 vCPUs (Intel Xeon).", "r²SCAN DFPT permittivity and Born charges with their ground state (12 atoms, 80 k-points, further k-points of its own for the field's response): 48 s on 16 vCPUs (AMD EPYC).", "Together these used 14 vCPU-hours."]}}